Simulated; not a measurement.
{"title": "Inhibitor's displacement, on α-cristobalite SiO₂(101) with 4.9 single silanols per nm²: first SiMe₃(NMe₂) binds at O–H and loses NMe₂ as HNMe₂; and in this step SiH(NMe₂)₃ displaces the grafted silyl group, which leaves with NMe₂", "sort": "inhibitor's displacement", "process": "Steps of this sort occur in area-selective deposition. These molecules and this surface are one of many combinations that were calculated for comparison, and need not be a working process.", "equation": "O–SiMe₃* + SiH(NMe₂)₃ → O–SiH(NMe₂)₂* + SiMe₃(NMe₂)", "notation": "A star marks what is bound to the surface. The atoms before a grafted atom count the surface's hydrogens that its ligands have taken, and it may be bonded to more. Me is methyl and NMe₂ is dimethylamido.", "surface": "α-cristobalite SiO₂(101) with 4.9 single silanols per nm², carrying the product of O–H* + SiMe₃(NMe₂) → O–SiMe₃* + HNMe₂. Its Si atom is bonded to one O of the face's own", "molecules": ["SiMe₃(NMe₂), (dimethylamino)trimethylsilane (DMATMS)", "SiH(NMe₂)₃, tris(dimethylamino)silane (3DMAS)"], "method": {"slab": "The slab was cut from the bulk crystal, with two sheets of tetrahedra. Its lowest layers are held at the bulk's places, and their cut bonds are capped with H. Its top was annealed with the learned potential PET-MAD-S 1.6, and r²SCAN+rVV10 then chose among several forms. The cell has r²SCAN+rVV10's own lattice constants. For this record DFT relaxed all but the 40 held atoms of the slab's 124 (Si₃₃C₃H₂₄O₆₄), in a periodic cell of 12.86 by 12.86 Å at 99° (1.63 nm²) that is 27.5 Å high.", "dft": "Plane-wave PAW DFT in our DFT code, with a cutoff of 540 eV (around which the plane waves fade out), the Γ point alone, Gaussian smearing of 0.01 eV and a dipole correction. Each gas is one molecule in a box, at the same cutoff. Structures were converged on r²SCAN+rVV10's own forces, to 0.03 eV/Å unless a doubt says otherwise, by our optimiser, in which a learned potential only chooses the next point. Each energy is then a single point with a search for lower electronic states, magnetic ones included. The values in HSE06-D3(BJ), rev-vdW-DF2, RPBE and ωB97M-V are such single points on r²SCAN+rVV10's structures, and not those methods' own minima or saddles. RPBE has no dispersion term, so can put a state that dispersion binds, as it does a large adsorbed molecule, far too high.", "search": "Paths were searched with the potential PET-MAD (PET-MAD-S 1.6, learned from r²SCAN without spin), with D3(BJ) added. From 2 choices of reacting atoms it relaxed 224 poses with the bonds half made, tried to climb from 33 of them to saddles, and drove the bonds from 20 other starts, and found 13 paths, repeats included. A second learned potential made 168 further searches for saddles and relaxed 200 poses of the adsorbed gas. The path that is given began as the second potential's proposal. 7 of the lowest paths were then tried in DFT. The record gives one that runs downhill from the gas if there is one, and otherwise the lowest, preferring those without side reactions. Each saddle has a negative curvature in DFT, and was followed down on both sides. A lower path, or another reaction altogether, may exist. Any barrier between the gas and the path's start wasn't searched for in DFT.", "zero_point_terms": "They are harmonic, from the vibrations of 13 atoms at and around the reacting bonds, with all the others held. Each is for r²SCAN+rVV10's own states, and needn't suit a method whose value is between others. None is given for a value whose free molecule isn't wholly among those atoms.", "warnings": "The optimiser's points go through the program's interface for dynamics, which can warn of a trajectory's energy whenever the search jumps to an unrelated structure. A real change of electronic state at a given structure shows against its single point, and is then listed as a doubt."}, "known_errors": ["This sort of step hasn't been checked against measurements. Where 17 of our saddles' energies from the gas were set against experiments, mostly for small molecules on silicon and metals, r²SCAN+rVV10 was off by 0.38 eV on average (70% of their mean size), and too low in 16. On the same structures the error was 0.30 eV (55%) in rev-vdW-DF2, 0.28 eV (51%) in RPBE.", "In 97 random steps of this kind, searched with one potential, a second search with twice the tries found a path more than 0.1 eV lower, or one with no barrier, in 16, where barriers averaged 0.9 eV. Three slower ones hadn't ended, and neither search can find a mechanism that wasn't among its routes.", "On our structures, mostly of non-metals, VASP's single points repeated 133 of r²SCAN+rVV10's barriers to 0.008 eV on average (1% of their mean size), and 159 reaction energies to 0.012 eV (1%). A finer k-mesh moved such values by under 0.01 eV on average (under 1%), and by 0.17 eV at most.", "Energies are electronic ones, extrapolated to no smearing, with no zero-point, thermal or entropy terms and no spin–orbit coupling. They hold for this slab and coverage, and the slab's size wasn't varied for this case."], "doubts": ["Some of these results are doubtful; see the notes after them."], "reacting_bonds": {"site_and_mechanism": "across the silyl group's Si–O bond", "bonds_to_form": ["Si125–O98", "Si112–N128"], "bonds_to_break": ["Si112–O98"], "bonds_free_to_break_or_stay": ["Si125–N128"]}, "outcome": "One saddle was found on the path.", "values": [{"quantity": "barrier", "definition": "The energy of the saddle less that of the adsorbed complex. The path itself starts 2.48 eV above the latter, and no barrier between those two was calculated.", "eV": {"r²SCAN+rVV10": 2.49, "HSE06-D3(BJ)": 2.65, "rev-vdW-DF2": 2.52, "RPBE": 3.42, "ωB97M-V": 2.4}, "agreement": "The slab's 4 methods with dispersion span 0.25 eV, or 10% of r²SCAN+rVV10's value.", "zero_point_term_to_add_eV": {"r²SCAN+rVV10": -0.04}}, {"quantity": "saddle's energy from the gas", "definition": "The energy of the saddle less that of the reactants apart. It's negative where the saddle lies below the gas's level.", "eV": {"r²SCAN+rVV10": 1.44, "HSE06-D3(BJ)": 1.58, "rev-vdW-DF2": 1.61, "RPBE": 3.88, "ωB97M-V": 1.32}, "agreement": "The slab's 4 methods with dispersion agree on the sign, and span 0.29 eV, or 20% of r²SCAN+rVV10's value. RPBE, without dispersion, has the same sign as r²SCAN+rVV10."}, {"quantity": "reverse barrier", "definition": "The energy of the saddle less that of the path's end.", "eV": {"r²SCAN+rVV10": 1.98, "HSE06-D3(BJ)": 2.19, "rev-vdW-DF2": 2.05, "RPBE": 3.39, "ωB97M-V": 1.9}, "agreement": "The slab's 4 methods with dispersion span 0.29 eV, or 15% of r²SCAN+rVV10's value.", "zero_point_term_to_add_eV": {"r²SCAN+rVV10": -0.03}}, {"quantity": "largest rise", "definition": "Each method's own largest rise from one state to a later one, between the reactants and the products, among the states that it calculated. In r²SCAN+rVV10 it's from the adsorbed complex to the saddle.", "eV": {"r²SCAN+rVV10": 2.49, "HSE06-D3(BJ)": 2.65, "rev-vdW-DF2": 2.52, "RPBE": 3.88, "ωB97M-V": 2.4}, "agreement": "The slab's 4 methods with dispersion span 0.25 eV, or 10% of r²SCAN+rVV10's value.", "zero_point_term_to_add_eV": {"r²SCAN+rVV10": -0.04}}, {"quantity": "adsorption energy", "definition": "The energy of the adsorbed complex less that of the reactants apart. It's negative where the gas binds, before it reacts. Only places near the reacting sites were searched.", "eV": {"r²SCAN+rVV10": -1.04, "HSE06-D3(BJ)": -1.07, "rev-vdW-DF2": -0.91, "RPBE": 0.46, "ωB97M-V": -1.07}, "agreement": "The slab's 4 methods with dispersion agree on the sign, and span 0.16 eV, or 15% of r²SCAN+rVV10's value. RPBE, without dispersion, has the opposite sign to r²SCAN+rVV10."}, {"quantity": "reaction energy", "definition": "The energy of the products apart less that of the reactants apart. It's negative where the step releases energy. The surface after was relaxed from this path's end, and may not be in its lowest form.", "eV": {"r²SCAN+rVV10": -0.01, "HSE06-D3(BJ)": -0.01, "rev-vdW-DF2": 0.03, "RPBE": 0.24, "ωB97M-V": -0.02}, "agreement": "The slab's 4 methods with dispersion lie on both sides of zero, and span 0.05 eV."}, {"quantity": "reaction energy to the lowest product found", "definition": "The same equation's energy, to the lowest product of a separate search over sites and conformers, which a learned potential proposed and DFT relaxed. No path to that product was calculated. This case's series take this value. Its route or site, before it relaxed: across the silyl group's Si–O bond. In it O98 is bonded to Si74 and Si125; Si125 is bonded to H126, O98, N128 and N146.", "eV": {"r²SCAN+rVV10": -0.19, "HSE06-D3(BJ)": -0.17, "rev-vdW-DF2": -0.2, "RPBE": 0.02, "ωB97M-V": -0.15}, "agreement": "The slab's 4 methods with dispersion agree on the sign, and span 0.05 eV, or 26% of r²SCAN+rVV10's value."}, {"quantity": "reaction energy before anything leaves", "definition": "The energy of the path's end less that of the reactants apart.", "eV": {"r²SCAN+rVV10": -0.53, "HSE06-D3(BJ)": -0.61, "rev-vdW-DF2": -0.44, "RPBE": 0.49, "ωB97M-V": -0.57}, "agreement": "The slab's 4 methods with dispersion agree on the sign, and span 0.17 eV, or 32% of r²SCAN+rVV10's value. RPBE, without dispersion, has the opposite sign to r²SCAN+rVV10."}, {"quantity": "desorption energy of what leaves", "definition": "The energy of the products apart less that of the path's end. It includes the surface's relaxation afterwards, and no barrier to it was searched for.", "eV": {"r²SCAN+rVV10": 0.52, "HSE06-D3(BJ)": 0.6, "rev-vdW-DF2": 0.48, "RPBE": -0.25, "ωB97M-V": 0.56}, "agreement": "The slab's 4 methods with dispersion agree on the sign, and span 0.12 eV, or 23% of r²SCAN+rVV10's value. RPBE, without dispersion, has the opposite sign to r²SCAN+rVV10."}], "notes": ["No rate is given, since the barrier or the vibrations that were calculated don't support one."], "states": {"about": "All of these are r²SCAN+rVV10's, unless a key names another method. An atom's number is its place in the cell, and a bonded neighbour is any atom within about 1.3 times the sum of the covalent radii, which at a saddle can be a mere contact. Energies count from the surface before the step, with any arriving gas far away. An imaginary wavenumber is from DFT's curvature along a direction that the optimiser's model gave, so its size is a lower limit. Stiff vibrations are the harmonic ones above 1300 cm⁻¹, of the atoms around the reacting bonds alone. A slab's gap and edges are those of the whole thin slab at its k-points, surface states and underside included, so they aren't the material's own. Where a molecule has no bound empty level, its LUMO is a state of its box. The dipole is the whole cell's, and is positive where its positive end is on top.", "in_order": [{"state": "the surface before the step", "is": "a minimum", "lengths_Å": {"Si112–O98": 1.67}, "bonded_neighbours_Å": {"O98": "Si74 1.60, Si112 1.67", "Si112": "O98 1.67, C121 1.86, C117 1.86, C113 1.86"}, "bader_charges_e": {"O98": -1.69, "Si112": 3.05}, "gap_eV": {"r²SCAN+rVV10": 5.97, "HSE06-D3(BJ)": 6.82}, "band_edges_from_the_vacuum_eV": {"r²SCAN+rVV10": {"highest_filled": -7.32, "lowest_empty": -1.35}, "HSE06-D3(BJ)": {"highest_filled": -7.99, "lowest_empty": -1.17}}, "dipole_e_Å": 0.13}, {"state": "the arriving gas", "is": "a molecule of SiC₆H₁₉N₃", "lengths_Å": {"Si125–N128": 1.71}, "stiff_vibrations_per_cm": [2166], "bonded_neighbours_Å": {"Si125": "H126 1.49, N128 1.71, N146 1.72, N137 1.72", "N128": "C129 1.45, C127 1.45, Si125 1.71"}, "bader_charges_e": {"Si125": 3.12, "N128": -1.54}, "homo_lumo_gap_eV": {"r²SCAN+rVV10": 4.7, "HSE06-D3(BJ)": 5.07}}, {"state": "the adsorbed complex", "is": "a minimum off the path, the lowest that was found with the gas whole, which may lie at another site", "energy_eV": -1.04, "lengths_Å": {"Si125–N128": 1.72, "N137–H108": 1.85, "N146–H102": 1.98}, "stiff_vibrations_per_cm": [2309], "bonded_neighbours_Å": {"H102": "O99 0.98", "H108": "O104 0.99", "Si125": "H126 1.47, N128 1.72, N146 1.74, N137 1.74", "N128": "C129 1.45, C127 1.46, Si125 1.72", "N137": "C136 1.46, C138 1.47, Si125 1.74", "N146": "C145 1.46, C147 1.46, Si125 1.74"}, "bader_charges_e": {"H102": 0.62, "H108": 0.62, "Si125": 3.11, "N128": -1.53, "N137": -1.51, "N146": -1.53, "sum over the atoms from the gas": 0.1}, "gap_eV": {"r²SCAN+rVV10": 4.41, "HSE06-D3(BJ)": 5.17}, "dipole_e_Å": 0.61}, {"state": "the path's start", "is": "a minimum", "energy_eV": 1.43, "lengths_Å": {"Si125–O98": 2.64, "Si112–N128": 2.04, "Si112–O98": 1.86, "Si125–N128": 1.84}}, {"state": "the saddle", "is": "a saddle", "energy_eV": 1.44, "lengths_Å": {"Si125–O98": 2.4, "Si112–N128": 1.98, "Si112–O98": 1.95, "Si125–N128": 1.86}, "angles_deg": {"Si112–O98–Si125": 95, "N128–Si125–O98": 70, "O98–Si112–N128": 79, "Si125–N128–Si112": 114}, "imaginary_wavenumber_per_cm": 69, "stiff_vibrations_per_cm": [2346], "bonded_neighbours_Å": {"O98": "Si74 1.61, Si112 1.95", "Si112": "C113 1.88, C117 1.89, C121 1.95, O98 1.95, N128 1.98", "Si125": "H126 1.46, N137 1.72, N146 1.77, N128 1.86", "N128": "C129 1.49, C127 1.49, Si125 1.86, Si112 1.98"}, "bader_charges_e": {"O98": -1.65, "Si112": 3.0, "Si125": 3.08, "N128": -1.56}, "gap_eV": {"r²SCAN+rVV10": 4.76, "HSE06-D3(BJ)": 5.38}, "dipole_e_Å": 0.88}, {"state": "the path's end", "is": "a minimum", "energy_eV": -0.53, "lengths_Å": {"Si125–O98": 1.65, "Si112–N128": 1.73, "Si112–O98": 7.17, "Si125–N128": 5.99}, "stiff_vibrations_per_cm": [2189], "bonded_neighbours_Å": {"O98": "Si74 1.61, Si125 1.65", "Si112": "N128 1.73, C117 1.87, C121 1.87, C113 1.88", "Si125": "H126 1.49, O98 1.65, N137 1.69, N146 1.71", "N128": "C127 1.45, C129 1.45, Si112 1.73"}, "bader_charges_e": {"O98": -1.69, "Si112": 3.02, "Si125": 3.15, "N128": -1.53}, "gap_eV": {"r²SCAN+rVV10": 4.01, "HSE06-D3(BJ)": 4.85}, "dipole_e_Å": 0.41}, {"state": "the surface after the step", "is": "a minimum", "lengths_Å": {"Si125–O98": 1.65}, "stiff_vibrations_per_cm": [2197], "bonded_neighbours_Å": {"O98": "Si74 1.61, Si125 1.65", "Si125": "H126 1.49, O98 1.65, N137 1.70, N146 1.71"}, "bader_charges_e": {"O98": -1.69, "Si125": 3.15}, "gap_eV": {"r²SCAN+rVV10": 4.14, "HSE06-D3(BJ)": 4.95}, "band_edges_from_the_vacuum_eV": {"r²SCAN+rVV10": {"highest_filled": -5.32, "lowest_empty": -1.18}, "HSE06-D3(BJ)": {"highest_filled": -5.99, "lowest_empty": -1.05}}, "dipole_e_Å": 0.28}, {"state": "the leaving gas", "is": "a molecule of SiC₅H₁₅N", "lengths_Å": {"Si112–N128": 1.73}, "bonded_neighbours_Å": {"Si112": "N128 1.73, C121 1.87, C117 1.87, C113 1.88", "N128": "C129 1.45, C127 1.45, Si112 1.73"}, "bader_charges_e": {"Si112": 3.02, "N128": -1.51}, "homo_lumo_gap_eV": {"r²SCAN+rVV10": 4.75, "HSE06-D3(BJ)": 5.11}}]}, "structures": {"about": "Positions in Å of the reacting groups and the atoms that hold them, with the vacuum along +z. The slab is periodic in its plane, so two bonded atoms may be printed a cell apart. The minima and saddles are r²SCAN+rVV10's.", "the path's start": "Si74 1.21 10.49 12.62; O98 1.16 10.62 14.22; Si112 1.20 9.45 15.67; C113 2.84 8.69 15.13; H114 2.62 7.75 14.62; H115 3.37 9.35 14.45; H116 3.46 8.45 16.00; C117 -0.46 8.69 15.17; H118 -0.41 7.61 15.35; H119 -0.78 8.86 14.14; H120 -1.27 9.05 15.82; C121 1.18 8.49 17.37; H122 0.26 8.59 17.95; H123 2.02 8.64 18.05; H124 1.23 7.44 17.06; Si125 1.22 12.77 15.74; H126 1.90 12.80 14.45; C127 3.04 11.19 16.91; N128 1.57 11.20 16.65; C129 0.88 11.29 17.97; H130 3.30 12.02 17.57; H131 3.59 11.29 15.97; H132 3.32 10.26 17.40; H133 -0.18 11.13 17.85; H134 1.05 12.28 18.41; H135 1.28 10.55 18.65; C136 -1.44 11.97 15.60; N137 -0.47 13.03 15.86; C138 -1.06 14.11 16.64; H139 -1.02 11.21 14.95; H140 -2.32 12.39 15.11; H141 -1.78 11.49 16.53; H142 -2.04 14.37 16.22; H143 -0.44 15.00 16.61; H144 -1.22 13.82 17.69; C145 1.91 14.62 17.85; N146 2.09 14.08 16.51; C147 3.44 14.39 16.02; H148 0.92 14.41 18.24; H149 2.04 15.71 17.83; H150 2.66 14.22 18.54; H151 4.21 13.97 16.67; H152 3.59 14.00 15.01; H153 3.58 15.48 15.99", "the saddle": "Si74 1.20 10.50 12.64; O98 1.15 10.66 14.24; Si112 1.26 9.39 15.72; C113 2.90 8.70 15.10; H114 2.69 7.74 14.62; H115 3.38 9.37 14.40; H116 3.55 8.50 15.96; C117 -0.40 8.65 15.21; H118 -0.33 7.57 15.36; H119 -0.73 8.85 14.20; H120 -1.20 8.98 15.89; C121 1.28 8.38 17.39; H122 0.36 8.44 17.97; H123 2.12 8.56 18.07; H124 1.37 7.34 17.06; Si125 1.26 12.61 15.62; H126 2.02 12.77 14.39; C127 3.08 11.13 16.96; N128 1.62 11.10 16.64; C129 0.87 11.21 17.93; H130 3.29 11.98 17.61; H131 3.66 11.22 16.05; H132 3.36 10.22 17.49; H133 -0.19 11.03 17.76; H134 1.00 12.21 18.35; H135 1.24 10.48 18.63; C136 -1.44 11.85 15.47; N137 -0.44 12.88 15.73; C138 -1.02 13.94 16.54; H139 -1.05 11.08 14.82; H140 -2.31 12.30 14.99; H141 -1.79 11.38 16.40; H142 -2.00 14.20 16.14; H143 -0.40 14.84 16.52; H144 -1.17 13.64 17.59; C145 1.87 14.49 17.78; N146 2.07 13.96 16.44; C147 3.42 14.32 15.98; H148 0.89 14.27 18.17; H149 1.99 15.58 17.77; H150 2.62 14.09 18.48; H151 4.19 13.89 16.63; H152 3.60 13.96 14.97; H153 3.54 15.41 15.98", "the path's end": "Si74 1.19 10.57 12.39; O98 1.28 11.23 13.86; Si112 3.05 5.11 17.15; C113 3.89 5.99 15.73; H114 4.09 5.29 14.91; H115 3.25 6.79 15.36; H116 4.86 6.40 16.05; C117 1.49 4.28 16.55; H118 1.72 3.71 15.65; H119 0.73 5.03 16.31; H120 1.07 3.59 17.28; C121 4.24 3.83 17.80; H122 3.79 3.20 18.58; H123 5.13 4.29 18.23; H124 4.57 3.17 16.99; Si125 0.49 11.03 15.30; H126 -0.81 11.75 15.16; C127 3.50 7.37 18.72; N128 2.60 6.31 18.32; C129 1.56 6.08 19.30; H130 2.95 8.31 18.87; H131 4.26 7.55 17.96; H132 4.02 7.14 19.67; H133 0.87 5.31 18.96; H134 0.98 6.99 19.47; H135 1.96 5.77 20.28; C136 1.06 8.46 16.12; N137 0.07 9.44 15.71; C138 -1.27 8.89 15.58; H139 2.05 8.91 16.18; H140 1.10 7.62 15.40; H141 0.81 8.03 17.10; H142 -1.32 8.12 14.80; H143 -1.98 9.67 15.32; H144 -1.59 8.43 16.52; C145 1.30 11.50 17.87; N146 1.58 11.65 16.45; C147 2.62 12.62 16.18; H148 0.53 10.75 18.03; H149 0.96 12.45 18.32; H150 2.21 11.19 18.40; H151 3.55 12.36 16.69; H152 2.85 12.64 15.11; H153 2.33 13.63 16.53"}, "notes_on_the_results": {"doubts": ["The path's start lies 2.48 eV above the adsorbed complex. No path up to it was converged, so a higher saddle may lie there. Or a much easier way may start from that complex."]}, "run_times": ["search for the lowest product with the learned potential PET-MAD and D3(BJ), 2 runs (134 to 153 atoms): 604 to 882 s each on 16 vCPUs (AMD EPYC).", "first guesses at the step's saddles with the learned potential PET-MAD and D3(BJ), 2 runs (134 to 153 atoms): 273 to 1,118 s each on 16 vCPUs (AMD EPYC, Intel Xeon).", "relaxations with a learned potential, and not DFT, 3 runs (124 to 153 atoms): 37 to 75 s each on one shared H100.", "checks of the proposed structures with the learned potential PET-MAD and D3(BJ), 3 runs (134 to 153 atoms): 56 to 520 s each on 8 vCPUs (AMD EPYC, Intel Xeon).", "r²SCAN+rVV10 relaxation in our DFT code, with the learned potential PET-MAD choosing the steps, 16 runs (112 to 153 atoms): 32 to 221 s each on 16 vCPUs (AMD EPYC, AMD EPYC 9755, Intel Xeon, Intel Xeon 6975P-C, Intel Xeon Platinum 8488C).", "r²SCAN+rVV10 single point in our DFT code, with a search for lower electronic states, 19 runs (112 to 153 atoms): 43 to 209 s each on 16 vCPUs (AMD EPYC, AMD EPYC 9755, Intel Xeon, Intel Xeon 6975P-C, Intel Xeon Platinum 8488C).", "r²SCAN+rVV10 relaxation of a molecule in our DFT code, with the learned potential PET-MAD choosing the steps, 3 runs (22 to 29 atoms): 37 to 48 s each on 8 vCPUs (AMD EPYC).", "r²SCAN+rVV10 single point of a molecule in our DFT code, with a search for lower electronic states, 3 runs (22 to 29 atoms): 45 to 52 s each on 8 vCPUs (AMD EPYC).", "search for the step's paths with the learned potential PET-MAD and D3(BJ) (153 atoms): 6,401 s on 16 vCPUs (AMD EPYC).", "searches for saddles and their ends with a learned potential, and not DFT, 3 runs (153 atoms): 31 to 410 s each on one shared H100.", "turning groups about their bonds, with no energies: 2 s on 4 vCPUs (Intel Xeon).", "r²SCAN+rVV10 search for saddles and their ends in our DFT code, with the learned potential PET-MAD choosing the steps, 2 runs (153 atoms): 437 to 3,681 s each on 16 vCPUs (AMD EPYC).", "rev-vdW-DF2 single point in our DFT code, with a search for lower electronic states, 2 runs (124 to 131 atoms): 43 to 71 s each on 16 vCPUs (AMD EPYC).", "RPBE single point in our DFT code, with a search for lower electronic states, 2 runs (124 to 131 atoms): 34 to 66 s each on 16 vCPUs (AMD EPYC, Intel Xeon).", "HSE06-D3(BJ) single point in our DFT code, with a search for lower electronic states (131 atoms): 507 s on 16 vCPUs (Intel Xeon).", "ωB97M-V single point in our DFT code, with a search for lower electronic states (131 atoms): 1,104 s on 16 vCPUs (Intel Xeon).", "rev-vdW-DF2 single point of a molecule in our DFT code, with a search for lower electronic states, 2 runs (22 to 29 atoms): 37 to 41 s each on 8 vCPUs (AMD EPYC, Intel Xeon).", "RPBE single point of a molecule in our DFT code, with a search for lower electronic states, 2 runs (22 to 29 atoms): 22 to 26 s each on 8 vCPUs (AMD EPYC, Intel Xeon).", "HSE06-D3(BJ) single point of a molecule in our DFT code, with a search for lower electronic states (29 atoms): 10 s on one H200.", "ωB97M-V single point of a molecule in our DFT code, with a search for lower electronic states (29 atoms): 14 s on one H200.", "HSE06-D3(BJ) single point of a molecule in our DFT code, with a search for lower electronic states (22 atoms): 62 s on 16 vCPUs (Intel Xeon Platinum 8488C).", "ωB97M-V single point of a molecule in our DFT code, with a search for lower electronic states (22 atoms): 113 s on 16 vCPUs (Intel Xeon).", "HSE06-D3(BJ) single point in our DFT code, with a search for lower electronic states (124 atoms): 19 s on one H200.", "ωB97M-V single point in our DFT code, with a search for lower electronic states (124 atoms): 26 s on one H200.", "rev-vdW-DF2 single points on 4 structures in our DFT code, with a search for lower electronic states (153 atoms): 175 s on 16 vCPUs (AMD EPYC).", "RPBE single points on 4 structures in our DFT code, with a search for lower electronic states (153 atoms): 199 s on 16 vCPUs (AMD EPYC).", "HSE06-D3(BJ) single points on 4 structures in our DFT code, with a search for lower electronic states (153 atoms): 2,180 s on 16 vCPUs (Intel Xeon).", "ωB97M-V single points on 4 structures in our DFT code, with a search for lower electronic states (153 atoms): 4,087 s on 16 vCPUs (AMD EPYC).", "r²SCAN+rVV10 force constants by finite differences in our DFT code, 5 runs (124 to 153 atoms): 362 to 1,599 s each on 16 vCPUs (AMD EPYC, Intel Xeon, Intel Xeon 6975P-C).", "r²SCAN+rVV10 force constants by finite differences in our DFT code, 2 runs (22 to 29 atoms): 564 to 659 s each on 8 vCPUs (Intel Xeon)."]}